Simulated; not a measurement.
{"formula": "ScFeGe", "space_group": "P-62m", "property": "surface energy and work function", "of": {"face": "(0 0 0 1)", "terminations": ["Fe3Ge2, with Sc3Ge at 2.00 Å beneath it as cut", "Sc3Ge, with Fe3Ge2 at 2.00 Å beneath it as cut"]}, "method": {"name": "r²SCAN on a slab", "program": "dft", "known_error": "In our r²SCAN tests on four faces of Fe and Ni, work functions were 0.25 to 1.0 eV too low, and Fe's mean surface energy matched measurement; other magnets' are untested."}, "notes": ["The slab was started in the crystal's magnetic order, and no other was tried at the face.", "The surface stress is rough: in our test on one face of a metal, it went from 0.8 to 1.9 N/m with the mesh and the thickness.", "The moments are sizes, for each element's outermost atoms, however deep those lie. Each is within a sphere whose radius is about 0.4 of its atom's shortest bond, so a change in that bond at the face changes the value by that alone.", "The slab's two sides differ, so its energy and stress are their means, and any pair of numbers is in the order of the terminations.", "The slab is bare and stoichiometric. A learned potential (PET-OMat) chose its cut and starting positions, from which r²SCAN relaxed it, with its middle held. A reconstruction may have been missed, and no other thickness was tried.", "The remaining notes are on the crystal's structure and ground state.", "r²SCAN puts the magnetic metals Cr, Fe and Co too low in energy beside many of their compounds, so one that has been made can seem unstable, most of all where that element is among its competing phases.", "r²SCAN can give a metal moments that are too large, or that the real one lacks, and can choose the wrong order."], "caution": "The crystal's structure or ground state is in some doubt; see the notes after the results.", "structure": {"cell": {"a": 6.511, "c": 4.009}, "sites": [["Sc", "3f", 0.4222, 0, 0], ["Fe", "3g", 0.7787, 0, 0.5], ["Ge", "1a", 0, 0, 0], ["Ge", "2d", "1/3", "2/3", 0.5]], "relaxed_in": "r²SCAN", "starting_structure": "a calculated one from the Materials Project", "slab": {"atoms": 54, "thickness_A": 12.0, "surface_cell": {"a": 6.52, "b": 11.26, "gamma": 90.0}}}, "values": {"mean_surface_energy_J_per_m2": 1.88, "work_function_eV": [4.79, 3.92], "mean_tensile_surface_stress_averaged_over_directions_N_per_m": 1.9, "outer_atoms_move_out_from_slab_middle_A": [{"Fe": 0.02, "Ge": 0.07}, {"Sc": -0.11, "Ge": 0.19}], "moment_within_spheres_of_topmost_atoms_μB": [{"Fe": 3.03}, {"Fe": 2.81}], "their_moment_within_spheres_in_the_crystal_μB": [{"Fe": 2.76}, {"Fe": 2.76}]}, "ground_state": {"method": "r²SCAN", "program": "dft", "energy_above_hull_meV_per_atom": 23, "magnetic_order": "antiferromagnetic"}, "notes_on_the_results": {"notes": ["The cut breaks 24.5 Sc–Fe (3.07 to 3.11 Å), 16.3 Sc–Ge (2.79 to 2.80 Å) and 8.2 Fe–Ge (2.46 to 2.48 Å) bonds per nm², for the two new faces together.", "The remaining notes are on the crystal's structure and ground state.", "Learned potentials relaxed some other structures of this formula and put them higher, and DFT didn't calculate them, so one may still be lower.", "In its magnetic order, a distortion shifts atoms by up to 0.01 Å, which is averaged out in the structure that is given."]}, "run_times": {"this_property": ["The learned potential PET-OMat, first guess at the structure, which DFT may not use (18 atoms): 7 s on 4 vCPUs (Intel Xeon).", "The learned potential PET-OMat, screening and relaxations of candidate slabs, 3 runs (at most 96 atoms): from 37 s (1 face) to 2.4 min (9 faces) on 16 vCPUs, summing to 4.3 min.", "r²SCAN relaxation in a fixed cell, 3 runs (spin-polarised, cell with vacuum, 5 steps): from 2.6 min (36 atoms, 25 k-points) to 8.2 min (54 atoms, 24 k-points) on 16 vCPUs (AMD EPYC), summing to 16 min.", "r²SCAN single point, 6 runs (spin-polarised): from 2.6 min (18 atoms, 832 k-points) to 5.5 min (54 atoms, 64 k-points, cell with vacuum) on 16 vCPUs (AMD EPYC), summing to 22 min.", "Together these used 11 vCPU-hours.", "These runs were for 3 cuts of its faces together."]}}